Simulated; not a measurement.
{"formula": "Ba2SrAg3O6", "space_group": "P4/mmm", "property": "relaxed structure and formation energy", "method": {"name": "r²SCAN", "program": "dft", "known_error": "On oxides and halides in our tests, it missed measured formation enthalpies by 0.07 eV per atom and volumes by 1% on average. Its competing phases and elements may have used any of our builds. Put on one zero, their energies agreed within 0.13 meV per atom in nine of ten, but about one magnetic run in fifty ended in another state."}, "notes": ["A learned potential took the relaxation's first steps, and DFT finished it. No distortion of lower symmetry was looked for, except any that an order of spins or orbitals brings, so the crystal may be unstable against one.", "The hull is built from a list of measured and predicted phases of these elements, in the same method. Most of those were relaxed by a learned potential and then loosely by DFT, which in a few left the potential's cell as it was.", "In our tests the cohesive energies of 22 transition metals missed by 0.4 eV per atom on average, and a compound carries its elements' errors in proportion.", "The states at the Fermi level are averaged over about 0.1 eV.", "A label such as Ag1 counts that element's sites, in the structure's order.", "Our list of phases has no other structure of this formula, so none was compared."], "caution": "Some of these results are doubtful; see the notes after them.", "structure": {"cell": {"a": 4.072, "c": 12.489}, "sites": [["Ag", "1a", 0, 0, 0], ["Ag", "2g", 0, 0, 0.3613], ["Ba", "2h", 0.5, 0.5, 0.2025], ["Sr", "1d", 0.5, 0.5, 0.5], ["O", "2g", 0, 0, 0.1611], ["O", "4i", 0, 0.5, 0.3669]], "relaxed_in": "r²SCAN", "before_relaxation": {"source": "a calculated one from the Alexandria database", "space_group": "P4/mmm", "cell": {"a": 4.148, "c": 12.692}, "sites": [["Ag", "1a", 0, 0, 0], ["Ag", "2g", 0, 0, 0.3648], ["Ba", "2h", 0.5, 0.5, 0.2066], ["Sr", "1d", 0.5, 0.5, 0.5], ["O", "2g", 0, 0, 0.1597], ["O", "4i", 0, 0.5, 0.3668]]}}, "values": {"formation_energy_eV_per_atom": -1.57, "energy_above_hull_meV_per_atom": 64, "cohesive_energy_eV_per_atom": 4.2, "band_gap_eV": 0.0, "states_at_fermi_level_per_eV_per_atom": 0.39, "unenhanced_sommerfeld_coefficient_mJ_per_K2_per_mol_of_atoms": 0.91, "density_g_per_cm3": 6.27, "volume_Å3_per_atom": 17.26, "magnetic_order": "none", "dimensions_of_bonding": 3, "is_polar": false, "nearest_neighbours_Å": {"Ag–O": 2.01, "Sr–O": 2.63, "Ba–O": 2.89}, "neighbours": {"Ag1": "2 O at 2.01 Å (180° apart)", "Ag2": "5 O (4 at 2.04 and 1 at 2.50 Å) [AgO₅ square pyramid]", "Ba": "8 O (4 at 2.89 and 4 at 2.93 Å)", "Sr": "8 O at 2.63 Å [SrO₈ cube]", "O1": "2 Ag at 2.01 and 2.50 Å (180° apart) and 4 Ba at 2.93 Å", "O2": "2 Ag at 2.04 Å (176° apart), 2 Sr at 2.63 Å and 2 Ba at 2.89 Å"}, "shortest_distances_of_other_pairs_Å": {"Ag–Sr": 3.36, "Ag–Ag": 3.46, "Ag–Ba": 3.5, "Ba–Sr": 3.72}, "lowest_mixture_of_other_formulas": [{"formula": "BaAgO2", "space_group": "P4/mmm", "share_of_atoms": 0.667, "formation_energy_eV_per_atom": -1.62, "structure_is_from": "the Materials Project"}, {"formula": "SrAgO2", "space_group": "P4/mmm", "share_of_atoms": 0.333, "formation_energy_eV_per_atom": -1.663, "structure_is_from": "the Materials Project"}], "energy_above_that_mixture_meV_per_atom": 64}, "notes_on_the_results": {"notes": ["Through its 2 O, Ag1 shares corners with 2 Ag (Ag–O–Ag 180°) and 8 Ba. Through its 5 O, Ag2 shares faces with 4 Ba, edges with 4 Sr, and corners with 5 Ag (Ag–O–Ag 176 to 180°). Through its 8 O, Ba shares faces with 4 Ag, 4 Ba and 1 Sr, and corners with 4 Ag, 4 Ba and 4 Sr. Through its 8 O, Sr shares faces with 2 Ba, edges with 8 Ag and 4 Sr, and corners with 8 Ba.", "The formation energy is relative to fcc Ag, bcc Ba, fcc Sr (ferromagnetic in r²SCAN, unlike the real metal; the moments lower that metal by about 8 meV per Sr atom) and O₂ molecules.", "No lower state came from starting with parallel or opposed spins.", "By the formula's charges, there are holes on its Ag or its anions, which r²SCAN may spread too far. So the real crystal may have moments or a gap, as most other salts with such holes do in our calculations."]}, "run_times": {"relaxation_and_ground_state": ["The learned potential PET-MAD, first guess at the structure, which DFT may not use (12 atoms): 13 s on 4 vCPUs (AMD EPYC).", "r²SCAN single point, 9 runs: from 9 s (12 atoms, 128 k-points, light settings) to 25 s (12 atoms, 432 k-points) on 4 vCPUs (AMD EPYC), summing to 3.0 min.", "r²SCAN single point (24 atoms, 64 k-points, spin-polarised, light settings): 11 s on 16 vCPUs (AMD EPYC).", "r²SCAN relaxation (12 atoms, 243 k-points, 5 steps): 9 s on 16 vCPUs (AMD EPYC).", "r²SCAN single point with band energies (12 atoms, 200 k-points, bands at 134 k-points): 13 s on 16 vCPUs (AMD EPYC).", "Together these used 22 vCPU-minutes."]}}